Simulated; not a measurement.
{"formula": "K2ZnS2", "space_group": "Ibam", "property": "spin–orbit splittings at the band edges", "method": {"name": "r²SCAN with spin–orbit coupling", "program": "dft", "known_error": "In our tests on 11 semiconductors with no atom heavier than tellurium, r²SCAN's split-off energies were typically 5% under the measured ones (in Carrier and Wei, arXiv:cond-mat/0403409), while its gaps are usually too narrow, and its spin splittings have had only one test against measurement (Sakano et al., arXiv:1205.3005)."}, "notes": ["The bands, and so the gap, were made self-consistent with spin–orbit coupling, with no atom moved.", "The crystal has an inversion, which with time reversal keeps every level twofold, so no band's spins are split.", "The remaining notes are on the crystal's structure and ground state.", "The gap in r²SCAN+rVV10 is typically 20 to 30% too narrow, by our tests."], "caution": "Some of these results are doubtful; see the notes after them.", "values": {"r²SCAN_gap_without_the_coupling_eV": 3.38, "r²SCAN_gap_with_the_coupling_eV": 3.37, "valence_top_at": "Γ", "conduction_bottom_at": "Γ", "valence_spin_splitting_meV": 0, "valence_spin_splitting_coefficient_α_eV_Å": 0, "conduction_spin_splitting_meV": 0, "conduction_spin_splitting_coefficient_α_eV_Å": 0}, "measured": ["Measured: band gap 3.9 eV (powder, diffuse reflectance).", "Measured: optical gap 3.9 eV (powder, diffuse reflectance)."], "structure": {"cell": {"a": 6.643, "b": 12.581, "c": 6.132}, "sites": [["K", "8j", 0.1677, 0.3542, 0], ["Zn", "4a", 0, 0, 0.25], ["S", "8j", 0.1896, 0.1028, 0]], "relaxed_in": "r²SCAN+rVV10", "starting_structure": "a calculated one from the Materials Project"}, "ground_state": {"method": "r²SCAN+rVV10", "program": "dft", "energy_above_hull_meV_per_atom": 0, "magnetic_order": "none"}, "notes_on_the_results": {"notes": ["Without the coupling, the valence edge at Γ has three levels within 101 meV. With it, the second pair of levels there lies 33 meV lower than the first, and the third 123 meV lower. The closest fit to one threefold level has a split-off energy of 60 meV. That doesn't count as a value, since without the coupling another level lies only 293 meV beyond them, and may be among those pairs.", "Without the coupling, the conduction edge isn't a threefold level that lies clear of the other bands, so it gets no split-off energy."]}, "run_times": {"this_property": ["r²SCAN single point, 2 runs (10 atoms): 7 s (32 k-points) and 9 s (147 k-points) on 4 vCPUs (Intel Xeon).", "r²SCAN single point with band energies, 2 runs (10 atoms, 32 k-points): 12 s (bands at 4 k-points) and 15 s (bands at 62 k-points) on 4 vCPUs (Intel Xeon).", "r²SCAN+SOC single point with band energies (10 atoms, 32 k-points, with a search for the band edges over many further k-points): 6 s on 16 vCPUs (AMD EPYC).", "Together these used 4.5 vCPU-minutes."]}}